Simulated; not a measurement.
{"formula": "MnPd2Au", "space_group": "P4/mmm", "property": "optical response and colour of a metal", "method": {"name": "r²SCAN", "program": "dft", "known_error": "In our tests on 21 metals, its reflectance near 633 nm missed the measured one by 4 percentage points in the median, but by 19 to 28 in copper, TiN and AuAl₂, and in an earlier test by 38 in VN."}, "notes": ["The spectrum is that of independent particles, without local fields or spin–orbit coupling. The free electrons' damping isn't calculated, but taken as 0.1 eV. The transitions between bands are smeared by 0.1 eV, and their lifetimes, which would smooth peaks and dips, are left out.", "A reflectance is a flat surface's at normal incidence, and the colour is that of its mirror reflection in daylight. They and ε are means over polarisations. The film is free-standing and has that mean ε, and the sunlight is AM1.5G. The sphere is far smaller than the wavelength, and a value for a range is a mean over photon energy.", "r²SCAN puts the filled d bands of Au too high, so any transitions from them begin too low, in a true metal by some tenths of an eV. These are the figures of the magnetic order that is given, and can change much with that order. The plasma energy and colour can be far off if the moments are false.", "The lowest plasmon is taken as the first energy at which ε₁ rises through zero with an ε₂ under 2, or under 5 if that zero is sharp.", "The remaining notes are on the crystal's structure and ground state.", "r²SCAN can give a metal moments that are too large, or that the real one lacks, and can choose the wrong order."], "values": {"unscreened_plasma_energy_of_free_electrons_eV": 5.69, "least_unscreened_plasma_energy_over_polarisations_eV": 5.63, "polarisation_of_plasmon_and_onset": "none, as they are those of the mean ε", "lowest_plasmon_eV": null, "interband_onset_eV": null, "reflectance_percent": {"450 nm": 63, "550 nm": 62, "633 nm": 58, "650 nm": 56}, "permittivity_at_633_nm": {"ε1": 7.0, "ε2": 31}, "interband_ε2": {"0.5 eV": 19, "0.75 eV": 13, "1 eV": 12, "1.25 eV": 14, "1.5 eV": 18, "2 eV": 31, "3 eV": 12, "5 eV": 5.0}, "colour_CIELAB": {"L*": 83, "a*": -4, "b*": -1, "C*": 4}, "sunlight_absorbed_by_an_opaque_piece_percent": 40, "daylight_through_a_10_nm_film_percent": 14, "width_of_hyperbolic_range_eV": 0.0, "absorption_of_a_small_sphere_in_water_um2_per_um3": {"400 to 700 nm": 13, "700 to 1350 nm": 6.3}, "mean_interband_ε2_from_800_to_2500_nm": 15}, "structure": {"cell": {"a": 4.009, "c": 3.852}, "sites": [["Mn", "1a", 0, 0, 0], ["Pd", "2e", 0, 0.5, 0.5], ["Au", "1c", 0.5, 0.5, 0]], "relaxed_in": "r²SCAN", "starting_structure": "a calculated one from the Alexandria database"}, "ground_state": {"method": "r²SCAN", "program": "dft", "energy_above_hull_meV_per_atom": 0, "magnetic_order": "ferromagnetic"}, "notes_on_the_results": {"notes": ["The free electrons' plasma energy is 5.69 eV (5.6 across c and 5.8 along c). The mean ε₁ first rises through zero at 1.19 eV, but with an ε₂ of 16 that is too damped to count as a plasmon. The mean ε has no plasmon up to 24 eV.", "Up to 8 eV, the mean ε₂ of the transitions between bands has a local peak of 31 at 2.1 eV. It is already over 1 at 0.3 eV, the lowest energy that is looked at, so no onset is given.", "At 633 nm, depending on the polarisation, it reflects 58% across c and 56% along c, a contrast of 2 points.", "Between 0.5 and 5 eV, a small sphere of it in water absorbs with its most prominent peak at 1.15 eV, where its cross-section for each volume is 7.8 μm² per μm³ and ε is −3.7 + 16i for the polarisation that absorbs most. By 5 eV that cross-section has risen further, to 103. The sphere's plasmon needs ε₁ near −3.5 and a small ε₂.", "From 2.09 eV to 2.26 eV, ε₁ is negative for one polarisation and positive for another, and that is the widest of several such stretches. But to count as hyperbolic it has to be larger in size than ε₂ in both, and no such range is 0.05 eV wide. Within that stretch it comes nearest at 2.19 eV, where ε is −3.8 + 30i across c and 3.7 + 32i along c."]}, "run_times": {"this_property": ["r²SCAN single point with independent-particle optics (4 atoms, 3,456 k-points, 73 bands, k·p interpolation between the k-points, spin-polarised): 2.7 min on 4 vCPUs (AMD EPYC)."]}}